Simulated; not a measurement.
{"formula": "Ti2VRu", "space_group": "P4/mmm", "property": "magnetic ground state among collinear orders", "method": {"name": "r²SCAN", "program": "dft", "known_error": "On metals of V to Ni other than oxides and halides in our tests, it told rightly whether a magnet has a net moment or is an antiferromagnet in 82 of 96, made strong magnets' net moments 14% too large on average, and gave moments to 13 of 22 that have no magnetic order. Its competing phases and elements may have used any of our builds. Put on one zero, their energies agreed within 0.13 meV per atom in nine of ten, but about one magnetic run in fifty ended in another state."}, "notes": ["The moments are spins alone, and a site's is that within a sphere whose radius is about 0.4 of its atom's shortest bond.", "Plain r²SCAN's moments in the antiferromagnetic metals that we tested were about right where the measured ones are large, but 1 to 2 μB too high where those are about 2 μB or less. Plain r²SCAN also gives moments, small or large, to many metals that have no magnetic order."], "caution": "Some of these results are doubtful; see the notes after them.", "values": {"magnetic_order": "antiferromagnetic", "kind_of_order_is_decided_in_this_method": true, "net_moment_μB_per_formula_unit": 0.0, "site_moments_μB": {"V": [1.99, -1.99]}, "list_of_orders": [{"order": "the ground state's order (spins opposed in all of the V–V pairs at 3.13 Å and half at 4.39 Å)", "energy_meV_per_magnetic_atom": -79}, {"order": "spins opposed in all of the V–V pairs at 3.13 Å and none at 4.39 Å", "energy_meV_per_magnetic_atom": -71}, {"order": "spins opposed in half of the V–V pairs at 3.13 Å and half at 4.39 Å", "energy_meV_per_magnetic_atom": -64}, {"order": "spins opposed in half of the V–V pairs at 3.13 Å and none at 4.39 Å", "energy_meV_per_magnetic_atom": -46}, {"order": "parallel spins", "energy_meV_per_magnetic_atom": 0}]}, "structure": {"cell": {"a": 4.401, "c": 3.116}, "sites": [["Ti", "2e", 0, 0.5, 0.5], ["V", "1a", 0, 0, 0], ["Ru", "1c", 0.5, 0.5, 0]], "relaxed_in": "r²SCAN", "starting_structure": "a calculated one from the Alexandria database"}, "ground_state": {"method": "r²SCAN", "program": "dft", "energy_above_hull_meV_per_atom": 0}, "notes_on_the_results": {"notes": ["By their coarse meshes of k-points, the list's energies can be several meV off.", "Spins are opposed in all of the V–V pairs at 3.12 Å and in half at 4.40 Å. The spins form alternating (101) layers, 2.5 Å apart.", "This is the lowest state found from ten collinear starts. The list's distances and energies, per V, are from rougher runs with fewer k-points, on the structure relaxed from parallel spins. With the two compared states relaxed and with the full k-points, this state lies 79 meV per V below parallel spins. The list leaves out further states, from −30 up.", "In its magnetic order, a distortion strains the crystal by up to 0.5%, which is averaged out in the structure that is given."]}}